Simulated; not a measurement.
{"formula": "LiN3", "space_group": "C2/m", "property": "relaxed structure and ground state", "method": {"name": "LAK", "program": "VASP 6.6.1", "in_general": "The crystal is relaxed with density functional theory in VASP, a plane-wave PAW code, using LAK, a meta-GGA functional, with spin. DFT starts from a learned potential's guess (PET-MAD or PET-OMat) where that lies near the starting structure, and from the starting structure too where the guess goes far. A few collinear magnetic orders are tried wherever a moment survives, and the relaxation keeps the starting symmetry unless such an order lowers it. All this is at 0 K, for perfectly ordered crystals, without zero-point energy, spin–orbit coupling, a Hubbard U or long-range dispersion forces. VASP gives the energies, forces and stresses, and our own optimiser moves the atoms and the cell, with the stress corrected for the finite cutoff."}, "structure": {"cell": {"a": 5.546, "b": 3.302, "c": 4.843, "beta": 104.64}, "sites": [["Li", "2a", 0, 0, 0], ["N", "2d", 0, 0.5, 0.5], ["N", "4i", 0.3837, 0, 0.2613]], "relaxed_in": "LAK", "starting_structure": "a calculated one from the Materials Project", "before_relaxation": {"space_group": "C2/m", "cell": {"a": 5.503, "b": 3.269, "c": 4.84, "beta": 104.78}, "sites": [["Li", "2a", 0, 0, 0], ["N", "2d", 0, 0.5, 0.5], ["N", "4i", 0.3846, 0, 0.2592]]}}, "values": {"volume_Å3_per_atom": 10.73, "density_g_per_cm3": 1.89, "formation_energy_eV_per_atom": -0.191, "band_gap_eV": 4.3, "least_direct_gap_eV": 4.75, "magnetic_order": "none"}, "notes_on_the_results": {"notes": ["Relaxed LiN₃: space group C2/m, 4 atoms in the primitive cell, 10.73 Å³ per atom, 1.89 g/cm³", "Neighbours: Li has 6 N (2 at 2.18 and 4 at 2.27 Å) [LiN₆ octahedron, angles 87 to 93°]. N1 has 2 N at 1.17 Å (180° apart). N2 has 1 N at 1.17 Å and 3 Li (1 at 2.18 and 2 at 2.27 Å). The shortest Li–Li distance is 3.23 Å.", "Formation energy: −0.191 eV per atom, from bcc Li (space group Im-3m) and N₂ molecules.", "Magnetism: no moments survive from a start with parallel spins.", "Band gap (LAK): 4.30 eV, indirect, from the zone-boundary point k = (0, 0, 0.5) to the zone-boundary point k = (1, 0, −0.5). The least direct gap is 4.75 eV, at the zone-boundary point k = (0.5, 0.5, −0.5). Here k is in the reciprocal axes of the conventional cell."]}, "run_times": {"this_calculation": ["VASP, LAK single point, 2 runs (4 atoms): 38 s (108 k-points, spin-polarised, light settings) and 71 s (486 k-points) on 4 vCPUs (AMD EPYC).", "The learned potential PET-OMat, finite-difference Hessian to precondition DFT's relaxation (4 atoms): 10 s on 4 vCPUs (Intel Xeon).", "VASP, LAK relaxation (4 atoms, 108 k-points, 7 steps): 2.2 min on 4 vCPUs (AMD EPYC).", "VASP, LAK single point with band energies (4 atoms, 196 k-points, bands at 463 k-points): 3.9 min on 4 vCPUs (AMD EPYC).", "Together these used 32 vCPU-minutes."]}}